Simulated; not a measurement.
{"material": "amorphous Zr₀.₆Hf₀.₄O₂ on SiGe", "family": "amorphous insulators on silicon, germanium and other cubic channels", "design": {"channel": "SiGe", "host": "Zr", "guest": "Hf", "share": 0.4, "nitrogen": 0}, "what": "one periodic stack of amorphous Zr₀.₆Hf₀.₄O₂ and SiGe(001), with two interfaces", "formula": "Hf16Zr24Ge44O96Si44", "method": "A stack is periodic, with two abrupt interfaces on SiGe(001), and has no native oxide, interlayer, hydrogen or fixed charge. The insulator has just enough extra anions to take the electrons of the faces' cut bonds. The channel is an unstrained, ordered cell of eight atoms, and not a random alloy. The insulator was melted and quenched between the faces by the learned potential PET-MAD, with every mass set to 25 u, under restraints that keep the channel whole, its back bonds free of anions, the anions apart and the film unpolarised. Then r²SCAN relaxed it for up to about eight steps at one k-point, with the channel's inner planes held, and lined up the two sides by the potentials at their atoms. The insulator's edges are medians over 6 cells of the glass alone, which PET-MAD quenched and r²SCAN relaxed. They are from PBE0 with 1/ε∞ of exact exchange, in one snapshot of PET-MAD's zero-point and 300 K vibrations. The channel's edges are HSE06's at r²SCAN's lattice, with the valence edge raised as spin–orbit coupling raises r²SCAN's. The code is our DFT code, but for the channel's lattice and spin–orbit shift and the glass's ε∞, which are VASP's.", "check_against_measurements": {"summary": "This method failed its check, against internal photoemission from one group on 12 channels and photoemission from seven groups on silicon. Between channels, a change in the insulator's conduction edge over the channel's valence edge was 0.68 eV off (root mean square), where 0.5 was allowed and predicting no change gives 0.70. A change of insulator was 0.69 eV off for electrons, against 0.64, and 0.87 for holes, against 0.92. Without silica, both were about twice as far off as predicting no change. Against internal photoemission, the conduction edges of insulators other than silica lay 0.5 eV too low on silicon, on average, and 0.5 eV too high on germanium. Barriers for holes were 0.7 eV too high on average, and Al₂O₃'s and HfO₂'s on silicon 0.9 to 2.3 eV too high. Nine of the alloy channels weren't compared, SiGe among them. The channel's gap, which the barrier for electrons subtracts, is unchecked, as are the density, the permittivity and the bonds.", "properties": {}}, "caveats": ["The potential feels no long-range field, and it sets where the ions near the interface end up, and so the interface's dipole. Melting eight pairs again in r²SCAN moved their mean barriers by up to 0.7 eV, and the standard errors leave that out.", "A stack has a gap if r²SCAN gives it over 0.3 eV at its one k-point. The others are averaged in, and the mean is unsound if they are the majority.", "By our own rule, a cell is partly crystallised if its cations' strongest Bragg peak is over half a perfect crystal's. Glassy ones have 0.15 to 0.4 of it, and some lie between.", "The hybrid's gaps of these glasses can miss those of real films by about 2 eV either way. Silica's is 9.9 eV against a measured 8.9 (Afanas'ev and Stesmans, 2000)."], "this_stack": {"electron_barrier_ev": 1.758, "hole_barrier_ev": 2.995, "r2scan_gap_at_one_k_point_ev": 0.451}, "mean_of_all_stacks": {"electron_barrier_ev": 1.736, "hole_barrier_ev": 3.017, "percent_with_a_gap": 70.0}, "partly_crystallised": false, "strongest_bragg_peak_of_the_cations": 0.368, "mean_atom_of_the_channel_faces": {"bonds_to_insulator_anions": 1.938, "bonds_to_insulator_cations": 0.0, "bonds_along_the_face": 0.0, "share_with_under_four_bonds": 0.062}, "largest_force_left_ev_angstrom": 0.09, "quench_ps": 14.1, "structure_from_learned_potential": {"lattice_angstrom": [[11.106, 0.0, 0.0], [0.0, 11.106, 0.0], [0.0, 0.0, 30.838]], "sites_fractional": [["Si", 0.0376, 0.0308, 0.4445], ["Ge", 0.2491, 0.2409, 0.4495], ["Si", 0.9707, 0.4663, 0.4593], ["Ge", 0.2688, 0.7741, 0.4504], ["Si", 0.4821, 0.9831, 0.4459], ["Ge", 0.77, 0.2422, 0.4486], ["Si", 0.5408, 0.5261, 0.4495], ["Ge", 0.7491, 0.7535, 0.4562], ["Si", 0.1204, 0.3815, 0.4096], ["Ge", 0.3829, 0.1267, 0.4021], ["Si", 0.127, 0.8774, 0.4034], ["Ge", 0.3847, 0.6237, 0.4076], ["Si", 0.6272, 0.3708, 0.4063], ["Ge", 0.8915, 0.1235, 0.3993], ["Si", 0.6274, 0.8758, 0.4048], ["Ge", 0.8861, 0.6239, 0.4107], ["Si", 0.0102, 0.2588, 0.3592], ["Ge", 0.2495, 0.0029, 0.3588], ["Si", 0.0039, 0.7478, 0.3618], ["Ge", 0.2476, 0.5034, 0.3632], ["Si", 0.5065, 0.2527, 0.3599], ["Ge", 0.749, 0.0016, 0.3599], ["Si", 0.5038, 0.7505, 0.3606], ["Ge", 0.753, 0.502, 0.3623], ["Si", 0.1223, 0.125, 0.3151], ["Ge", 0.3778, 0.375, 0.3151], ["Si", 0.1223, 0.625, 0.3151], ["Ge", 0.3778, 0.875, 0.3151], ["Si", 0.6223, 0.125, 0.3151], ["Ge", 0.8778, 0.375, 0.3151], ["Si", 0.6223, 0.625, 0.3151], ["Ge", 0.8778, 0.875, 0.3151], ["Si", 0.0027, 0.0, 0.2701], ["Ge", 0.2472, 0.25, 0.2701], ["Si", 0.0027, 0.5, 0.2701], ["Ge", 0.2472, 0.75, 0.2701], ["Si", 0.5027, 0.0, 0.2701], ["Ge", 0.7472, 0.25, 0.2701], ["Si", 0.5027, 0.5, 0.2701], ["Ge", 0.7472, 0.75, 0.2701], ["Si", 0.1223, 0.375, 0.2251], ["Ge", 0.3778, 0.125, 0.2251], ["Si", 0.1223, 0.875, 0.2251], ["Ge", 0.3778, 0.625, 0.2251], ["Si", 0.6223, 0.375, 0.2251], ["Ge", 0.8778, 0.125, 0.2251], ["Si", 0.6223, 0.875, 0.2251], ["Ge", 0.8778, 0.625, 0.2251], ["Si", 0.0027, 0.25, 0.1801], ["Ge", 0.2472, 0.0, 0.1801], ["Si", 0.0027, 0.75, 0.1801], ["Ge", 0.2472, 0.5, 0.1801], ["Si", 0.5027, 0.25, 0.1801], ["Ge", 0.7472, 0.0, 0.1801], ["Si", 0.5027, 0.75, 0.1801], ["Ge", 0.7472, 0.5, 0.1801], ["Si", 0.1223, 0.125, 0.1351], ["Ge", 0.3778, 0.375, 0.1351], ["Si", 0.1223, 0.625, 0.1351], ["Ge", 0.3778, 0.875, 0.1351], ["Si", 0.6223, 0.125, 0.1351], ["Ge", 0.8778, 0.375, 0.1351], ["Si", 0.6223, 0.625, 0.1351], ["Ge", 0.8778, 0.875, 0.1351], ["Si", 0.0042, 0.9951, 0.0907], ["Ge", 0.2491, 0.2469, 0.0887], ["Si", 0.9988, 0.4981, 0.0893], ["Ge", 0.2525, 0.7507, 0.0903], ["Si", 0.5019, 0.997, 0.0875], ["Ge", 0.7487, 0.2477, 0.0865], ["Si", 0.5072, 0.4969, 0.0893], ["Ge", 0.7478, 0.7496, 0.0865], ["Si", 0.113, 0.3648, 0.0456], ["Ge", 0.3781, 0.1228, 0.0411], ["Si", 0.1252, 0.8736, 0.0458], ["Ge", 0.3883, 0.629, 0.0468], ["Si", 0.6204, 0.3746, 0.04], ["Ge", 0.8757, 0.1044, 0.0437], ["Si", 0.6149, 0.8675, 0.0396], ["Ge", 0.8792, 0.6212, 0.0408], ["Si", 0.0147, 0.2124, 0.0018], ["Ge", 0.2257, 0.0134, 0.9945], ["Si", 0.0324, 0.7288, 0.0021], ["Ge", 0.2323, 0.5179, 0.0108], ["Si", 0.5187, 0.2283, 0.996], ["Ge", 0.7243, 0.0068, 0.9908], ["Si", 0.5157, 0.7243, 0.9929], ["Ge", 0.7331, 0.5155, 0.991], ["O", 0.3995, 0.7663, 0.5892], ["O", 0.7974, 0.6024, 0.8135], ["Zr", 0.393, 0.8777, 0.8993], ["Zr", 0.6068, 0.8116, 0.8038], ["O", 0.3289, 0.6353, 0.8631], ["O", 0.1936, 0.8318, 0.6115], ["O", 0.661, 0.7852, 0.5785], ["O", 0.753, 0.1641, 0.5], ["Zr", 0.8256, 0.7901, 0.6013], ["O", 0.9896, 0.9556, 0.881], ["O", 0.8485, 0.3539, 0.5922], ["O", 0.1076, 0.671, 0.8748], ["O", 0.057, 0.2228, 0.8831], ["O", 0.1443, 0.5866, 0.7042], ["O", 0.0445, 0.1037, 0.6693], ["O", 0.8545, 0.575, 0.7293], ["O", 0.8197, 0.1843, 0.6726], ["O", 0.2891, 0.5371, 0.542], ["O", 0.1385, 0.6363, 0.9862], ["O", 0.2173, 0.7563, 0.5029], ["Hf", 0.9072, 0.0355, 0.7061], ["O", 0.5656, 0.4235, 0.7322], ["Zr", 0.3929, 0.3999, 0.5402], ["O", 0.6954, 0.6978, 0.6603], ["Hf", 0.947, 0.3439, 0.9111], ["O", 0.7884, 0.9374, 0.6505], ["O", 0.0824, 0.9967, 0.739], ["O", 0.7265, 0.0706, 0.5765], ["O", 0.5694, 0.0009, 0.8116], ["O", 0.6388, 0.6307, 0.4542], ["O", 0.9052, 0.8914, 0.5604], ["O", 0.984, 0.7967, 0.9594], ["Zr", 0.6408, 0.0211, 0.8778], ["Zr", 0.2285, 0.5184, 0.9067], ["O", 0.1139, 0.1258, 0.9757], ["O", 0.2452, 0.9674, 0.9379], ["O", 0.5608, 0.5205, 0.5954], ["O", 0.1018, 0.0737, 0.8202], ["O", 0.3372, 0.4641, 0.6971], ["O", 0.0281, 0.5899, 0.783], ["O", 0.0271, 0.3535, 0.6949], ["O", 0.3837, 0.8844, 0.4595], ["O", 0.5386, 0.8759, 0.7446], ["O", 0.5988, 0.245, 0.6442], ["Zr", 0.1803, 0.4385, 0.659], ["Hf", 0.6727, 0.3846, 0.6049], ["O", 0.3125, 0.284, 0.4993], ["O", 0.005, 0.5333, 0.6444], ["Hf", 0.1419, 0.0566, 0.8883], ["O", 0.7907, 0.3641, 0.7568], ["O", 0.5716, 0.5703, 0.8841], ["Hf", 0.347, 0.8601, 0.6468], ["O", 0.0569, 0.6668, 0.5782], ["O", 0.5813, 0.3058, 0.5528], ["Zr", 0.975, 0.7768, 0.8961], ["Zr", 0.2026, 0.1156, 0.7089], ["O", 0.7872, 0.469, 0.9387], ["Hf", 0.8393, 0.5756, 0.6638], ["O", 0.0134, 0.3152, 0.7958], ["O", 0.2344, 0.5885, 0.6255], ["Zr", 0.8876, 0.0554, 0.5398], ["O", 0.4061, 0.3278, 0.8137], ["Hf", 0.5931, 0.135, 0.5395], ["O", 0.255, 0.9195, 0.8548], ["O", 0.3218, 0.0228, 0.7562], ["O", 0.701, 0.7188, 0.7508], ["O", 0.3236, 0.5309, 0.7777], ["Zr", 0.4543, 0.511, 0.8395], ["Zr", 0.5486, 0.6907, 0.6146], ["O", 0.2303, 0.2534, 0.7574], ["Zr", 0.9198, 0.0028, 0.8138], ["O", 0.921, 0.2636, 0.9666], ["O", 0.1385, 0.1257, 0.4613], ["Hf", 0.1049, 0.7054, 0.6496], ["O", 0.4581, 0.2587, 0.9504], ["O", 0.4957, 0.0901, 0.595], ["Zr", 0.6781, 0.8427, 0.7007], ["Hf", 0.4341, 0.2402, 0.8871], ["O", 0.7957, 0.1011, 0.8472], ["Hf", 0.6478, 0.0517, 0.6365], ["O", 0.4682, 0.0419, 0.9014], ["O", 0.785, 0.8591, 0.815], ["O", 0.5266, 0.0547, 0.4882], ["O", 0.7248, 0.9796, 0.9336], ["O", 0.254, 0.7524, 0.7771], ["O", 0.0189, 0.8351, 0.8031], ["Zr", 0.9717, 0.4279, 0.7505], ["O", 0.854, 0.8707, 0.7293], ["O", 0.8702, 0.3614, 0.4634], ["Zr", 0.1941, 0.9229, 0.7887], ["O", 0.6303, 0.1377, 0.9889], ["O", 0.8223, 0.592, 0.5949], ["Hf", 0.8864, 0.7253, 0.7756], ["O", 0.3007, 0.474, 0.9628], ["O", 0.538, 0.6373, 0.7963], ["O", 0.0883, 0.366, 0.6027], ["O", 0.548, 0.9024, 0.6499], ["O", 0.551, 0.8419, 0.8681], ["O", 0.9874, 0.1429, 0.5794], ["Zr", 0.5107, 0.0582, 0.7538], ["Hf", 0.6706, 0.2752, 0.7092], ["Zr", 0.9802, 0.5005, 0.5747], ["O", 0.9298, 0.7463, 0.6562], ["O", 0.2768, 0.1723, 0.8668], ["O", 0.456, 0.2137, 0.7104], ["O", 0.6218, 0.206, 0.7695], ["O", 0.4391, 0.7861, 0.954], ["O", 0.5001, 0.4707, 0.494], ["Hf", 0.2363, 0.6965, 0.563], ["O", 0.8304, 0.3722, 0.8618], ["Hf", 0.1715, 0.2726, 0.8217], ["O", 0.0046, 0.5013, 0.5082], ["Zr", 0.9723, 0.2444, 0.6317], ["O", 0.3224, 0.0383, 0.6636], ["Hf", 0.1831, 0.619, 0.8161], ["Zr", 0.7393, 0.5398, 0.8764], ["Zr", 0.4032, 0.2047, 0.641], ["O", 0.6023, 0.2085, 0.8648], ["O", 0.2374, 0.2558, 0.6667], ["O", 0.8262, 0.6939, 0.8908], ["O", 0.3767, 0.4108, 0.8895], ["Zr", 0.3899, 0.3595, 0.7489], ["O", 0.6455, 0.0578, 0.7051], ["O", 0.732, 0.4266, 0.6674], ["O", 0.0627, 0.4652, 0.9225], ["Zr", 0.313, 0.6434, 0.7198], ["O", 0.8693, 0.1071, 0.7635], ["O", 0.2282, 0.7968, 0.6912], ["O", 0.9551, 0.9919, 0.484], ["Hf", 0.6785, 0.5334, 0.7675], ["O", 0.6211, 0.6312, 0.9779], ["O", 0.3669, 0.331, 0.6006], ["O", 0.1805, 0.4451, 0.8428], ["O", 0.6356, 0.4297, 0.8208], ["Zr", 0.7341, 0.2629, 0.8183], ["O", 0.438, 0.7085, 0.6748]]}, "structure_after_r2scan": {"lattice_angstrom": [[11.106, 0.0, 0.0], [0.0, 11.106, 0.0], [0.0, 0.0, 30.838]], "sites_fractional": [["Si", 0.0311, 0.0306, 0.4468], ["Ge", 0.2432, 0.2394, 0.4523], ["Si", 0.9653, 0.4721, 0.4604], ["Ge", 0.2663, 0.7755, 0.4517], ["Si", 0.4835, 0.9795, 0.4478], ["Ge", 0.7655, 0.2475, 0.4503], ["Si", 0.5336, 0.5231, 0.4509], ["Ge", 0.7402, 0.7488, 0.4666], ["Si", 0.1183, 0.3828, 0.4104], ["Ge", 0.3817, 0.1269, 0.4039], ["Si", 0.123, 0.877, 0.405], ["Ge", 0.3811, 0.6248, 0.4082], ["Si", 0.6247, 0.3723, 0.4066], ["Ge", 0.885, 0.1236, 0.401], ["Si", 0.6323, 0.8685, 0.4064], ["Ge", 0.8754, 0.6315, 0.4111], ["Si", 0.0068, 0.257, 0.3609], ["Ge", 0.2481, 0.0017, 0.3604], ["Si", 0.0016, 0.7468, 0.3623], ["Ge", 0.2468, 0.5024, 0.3631], ["Si", 0.505, 0.252, 0.3604], ["Ge", 0.746, 0.9988, 0.3604], ["Si", 0.5036, 0.7513, 0.3618], ["Ge", 0.7528, 0.5019, 0.363], ["Si", 0.1223, 0.125, 0.3151], ["Ge", 0.3778, 0.375, 0.3151], ["Si", 0.1223, 0.625, 0.3151], ["Ge", 0.3778, 0.875, 0.3151], ["Si", 0.6223, 0.125, 0.3151], ["Ge", 0.8778, 0.375, 0.3151], ["Si", 0.6223, 0.625, 0.3151], ["Ge", 0.8778, 0.875, 0.3151], ["Si", 0.0027, 0.0, 0.2701], ["Ge", 0.2472, 0.25, 0.2701], ["Si", 0.0027, 0.5, 0.2701], ["Ge", 0.2472, 0.75, 0.2701], ["Si", 0.5027, 0.0, 0.2701], ["Ge", 0.7472, 0.25, 0.2701], ["Si", 0.5027, 0.5, 0.2701], ["Ge", 0.7472, 0.75, 0.2701], ["Si", 0.1223, 0.375, 0.2251], ["Ge", 0.3778, 0.125, 0.2251], ["Si", 0.1223, 0.875, 0.2251], ["Ge", 0.3778, 0.625, 0.2251], ["Si", 0.6223, 0.375, 0.2251], ["Ge", 0.8778, 0.125, 0.2251], ["Si", 0.6223, 0.875, 0.2251], ["Ge", 0.8778, 0.625, 0.2251], ["Si", 0.0027, 0.25, 0.1801], ["Ge", 0.2472, 0.0, 0.1801], ["Si", 0.0027, 0.75, 0.1801], ["Ge", 0.2472, 0.5, 0.1801], ["Si", 0.5027, 0.25, 0.1801], ["Ge", 0.7472, 0.0, 0.1801], ["Si", 0.5027, 0.75, 0.1801], ["Ge", 0.7472, 0.5, 0.1801], ["Si", 0.1223, 0.125, 0.1351], ["Ge", 0.3778, 0.375, 0.1351], ["Si", 0.1223, 0.625, 0.1351], ["Ge", 0.3778, 0.875, 0.1351], ["Si", 0.6223, 0.125, 0.1351], ["Ge", 0.8778, 0.375, 0.1351], ["Si", 0.6223, 0.625, 0.1351], ["Ge", 0.8778, 0.875, 0.1351], ["Si", 0.0011, 0.9973, 0.0915], ["Ge", 0.2468, 0.2488, 0.0894], ["Si", 0.9961, 0.5, 0.0897], ["Ge", 0.2506, 0.7532, 0.0912], ["Si", 0.4987, 0.9998, 0.0879], ["Ge", 0.7462, 0.25, 0.0872], ["Si", 0.5046, 0.4997, 0.0901], ["Ge", 0.7462, 0.7513, 0.0873], ["Si", 0.1108, 0.3671, 0.0464], ["Ge", 0.3747, 0.1265, 0.0412], ["Si", 0.1222, 0.876, 0.047], ["Ge", 0.3844, 0.631, 0.0477], ["Si", 0.617, 0.378, 0.0408], ["Ge", 0.8718, 0.1064, 0.0449], ["Si", 0.6124, 0.8704, 0.041], ["Ge", 0.8767, 0.6244, 0.0412], ["Si", 0.0099, 0.2165, 0.0042], ["Ge", 0.2205, 0.0167, 0.9972], ["Si", 0.0308, 0.7318, 0.0037], ["Ge", 0.2306, 0.5181, 0.0125], ["Si", 0.5151, 0.2334, 0.9971], ["Ge", 0.7181, 0.0119, 0.9933], ["Si", 0.5117, 0.7291, 0.9953], ["Ge", 0.7275, 0.5196, 0.9936], ["O", 0.3901, 0.773, 0.5917], ["O", 0.7869, 0.6125, 0.8157], ["Zr", 0.3866, 0.8836, 0.9017], ["Zr", 0.5979, 0.8178, 0.8063], ["O", 0.3203, 0.6366, 0.865], ["O", 0.1838, 0.838, 0.6137], ["O", 0.6507, 0.7975, 0.5829], ["O", 0.7447, 0.1737, 0.5026], ["Zr", 0.816, 0.7997, 0.6042], ["O", 0.9829, 0.961, 0.8843], ["O", 0.8368, 0.3636, 0.5961], ["O", 0.0999, 0.6708, 0.8776], ["O", 0.0447, 0.226, 0.8861], ["O", 0.1335, 0.594, 0.7064], ["O", 0.0351, 0.1139, 0.6733], ["O", 0.8454, 0.5826, 0.731], ["O", 0.8114, 0.1942, 0.6768], ["O", 0.2813, 0.5407, 0.5449], ["O", 0.1372, 0.6389, 0.9894], ["O", 0.215, 0.7601, 0.5046], ["Hf", 0.8976, 0.0443, 0.7093], ["O", 0.5542, 0.4295, 0.7357], ["Zr", 0.3806, 0.4005, 0.5423], ["O", 0.6863, 0.7054, 0.6634], ["Hf", 0.9369, 0.3495, 0.9146], ["O", 0.7779, 0.946, 0.6538], ["O", 0.0725, 0.0038, 0.7426], ["O", 0.7166, 0.0786, 0.5788], ["O", 0.56, 0.007, 0.8144], ["O", 0.6315, 0.625, 0.4606], ["O", 0.8995, 0.9035, 0.5655], ["O", 0.9844, 0.7984, 0.9604], ["Zr", 0.6345, 0.0278, 0.8797], ["Zr", 0.2217, 0.5201, 0.9086], ["O", 0.1095, 0.1301, 0.9783], ["O", 0.2401, 0.9724, 0.9407], ["O", 0.5545, 0.5294, 0.5991], ["O", 0.0911, 0.0783, 0.8233], ["O", 0.3268, 0.4724, 0.6999], ["O", 0.0184, 0.5947, 0.7856], ["O", 0.0188, 0.3615, 0.6975], ["O", 0.3833, 0.8825, 0.4608], ["O", 0.5304, 0.8835, 0.7473], ["O", 0.5876, 0.2508, 0.6474], ["Zr", 0.1719, 0.4465, 0.6609], ["Hf", 0.6598, 0.3897, 0.6076], ["O", 0.2998, 0.2786, 0.5039], ["O", 0.9951, 0.5404, 0.6466], ["Hf", 0.1343, 0.0613, 0.8917], ["O", 0.7807, 0.373, 0.7585], ["O", 0.5648, 0.5731, 0.8874], ["Hf", 0.3355, 0.8678, 0.6491], ["O", 0.0505, 0.6716, 0.5801], ["O", 0.5684, 0.3108, 0.5561], ["Zr", 0.9691, 0.7805, 0.8972], ["Zr", 0.1935, 0.1231, 0.7124], ["O", 0.7813, 0.4723, 0.9413], ["Hf", 0.8283, 0.5821, 0.6651], ["O", 0.992, 0.3202, 0.7987], ["O", 0.2259, 0.5964, 0.6281], ["Zr", 0.8798, 0.0636, 0.5422], ["O", 0.4125, 0.3358, 0.8154], ["Hf", 0.5841, 0.1403, 0.5413], ["O", 0.2469, 0.9247, 0.8576], ["O", 0.3123, 0.0285, 0.7595], ["O", 0.692, 0.7268, 0.7534], ["O", 0.3127, 0.5354, 0.7803], ["Zr", 0.4504, 0.515, 0.8419], ["Zr", 0.5382, 0.6994, 0.618], ["O", 0.2173, 0.2595, 0.7624], ["Zr", 0.91, 0.0075, 0.8169], ["O", 0.9142, 0.2668, 0.9696], ["O", 0.1344, 0.1236, 0.4629], ["Hf", 0.0948, 0.7124, 0.6516], ["O", 0.4561, 0.2628, 0.951], ["O", 0.4857, 0.0972, 0.5971], ["Zr", 0.6689, 0.851, 0.7034], ["Hf", 0.4269, 0.2442, 0.8876], ["O", 0.79, 0.1083, 0.8504], ["Hf", 0.635, 0.0568, 0.6384], ["O", 0.4612, 0.048, 0.9036], ["O", 0.7754, 0.8667, 0.8182], ["O", 0.5233, 0.0509, 0.4909], ["O", 0.7181, 0.9871, 0.9361], ["O", 0.2426, 0.7574, 0.7797], ["O", 0.009, 0.839, 0.8072], ["Zr", 0.9616, 0.436, 0.7523], ["O", 0.8448, 0.8797, 0.7328], ["O", 0.8683, 0.3644, 0.4643], ["Zr", 0.1847, 0.9284, 0.7915], ["O", 0.6297, 0.1456, 0.9918], ["O", 0.8149, 0.6027, 0.597], ["Hf", 0.8779, 0.7314, 0.7776], ["O", 0.2992, 0.479, 0.964], ["O", 0.5288, 0.644, 0.7988], ["O", 0.0781, 0.3734, 0.6054], ["O", 0.5364, 0.9077, 0.653], ["O", 0.5445, 0.8482, 0.8708], ["O", 0.976, 0.1513, 0.583], ["Zr", 0.5014, 0.0655, 0.7565], ["Hf", 0.6611, 0.2825, 0.7119], ["Zr", 0.9706, 0.5081, 0.5766], ["O", 0.92, 0.7539, 0.6589], ["O", 0.2658, 0.18, 0.869], ["O", 0.4422, 0.2187, 0.7139], ["O", 0.6164, 0.2109, 0.7717], ["O", 0.4344, 0.7923, 0.9567], ["O", 0.4838, 0.463, 0.4937], ["Hf", 0.2296, 0.7019, 0.565], ["O", 0.823, 0.3777, 0.8647], ["Hf", 0.1472, 0.2741, 0.8251], ["O", 0.9964, 0.5066, 0.5098], ["Zr", 0.962, 0.253, 0.6349], ["O", 0.3108, 0.0452, 0.6662], ["Hf", 0.175, 0.6215, 0.8185], ["Zr", 0.7326, 0.5445, 0.8782], ["Zr", 0.3918, 0.2115, 0.6439], ["O", 0.5971, 0.214, 0.8665], ["O", 0.2286, 0.2638, 0.671], ["O", 0.8201, 0.6969, 0.8945], ["O", 0.3682, 0.4137, 0.8908], ["Zr", 0.3771, 0.366, 0.7521], ["O", 0.6335, 0.0651, 0.7068], ["O", 0.7195, 0.4346, 0.6702], ["O", 0.0583, 0.464, 0.9268], ["Zr", 0.3023, 0.6506, 0.7221], ["O", 0.8594, 0.1137, 0.7669], ["O", 0.2185, 0.804, 0.6936], ["O", 0.9505, 0.9966, 0.4876], ["Hf", 0.6689, 0.5403, 0.7691], ["O", 0.6169, 0.6353, 0.9806], ["O", 0.356, 0.3411, 0.6047], ["O", 0.1685, 0.4461, 0.8444], ["O", 0.6326, 0.438, 0.8233], ["Zr", 0.7301, 0.2692, 0.82], ["O", 0.4281, 0.7155, 0.6775]]}, "definitions": "The barrier for holes is the channel's valence edge less the insulator's, and that for electrons is the insulator's conduction edge less the channel's. By our own rule, the glass's valence edge passes over one filled level for every 20 anions, which in oxides usually puts it 0.2 to 0.7 eV under the highest, and with nitrogen can put it further. Its conduction edge passes over up to as many empty levels that are spread over fewer than ten atoms.", "run_times": ["r²SCAN and HSE06 on the channel's crystal in our DFT code (8 atoms): 40 s on 16 vCPUs (AMD EPYC).", "melt, quench and vibrations of the glass with PET-MAD, 6 runs (99 atoms): 1,718 to 1,877 s each on 4 vCPUs (AMD EPYC).", "r²SCAN relaxation of the glass in our DFT code, 6 runs (99 atoms): 141 to 843 s each on 16 vCPUs (AMD EPYC, Intel Xeon).", "levels of the glass in our DFT code, once with HSE06 and twice with dielectric-dependent PBE0, 6 runs (99 atoms): 269 to 452 s each on 16 vCPUs (AMD EPYC).", "melt and quench of the insulator on the channel with PET-MAD, 10 runs (224 atoms): 960 to 1,468 s each on 16 vCPUs (AMD EPYC).", "r²SCAN relaxation of the stack in our DFT code, 10 runs (224 atoms): 193 to 533 s each on 16 vCPUs (AMD EPYC, Intel Xeon)."]}